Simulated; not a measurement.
{"formula": "ZnInGaTeSe3", "space_group": "P1", "property": "Seebeck coefficient against doping and temperature", "of": {"carriers": "holes"}, "method": {"name": "Boltzmann equation at a constant relaxation time, on HSE06's bands with spin–orbit coupling, as our own script fitted them to its levels and r²SCAN's", "program": "The DFT code and BoltzTraP2 26.3.1", "known_error": "In our only tests with gaps over 1 eV in r²SCAN, on three oxides and TiCoSb, whose gaps reach 2.2 eV, it fell short of all 14 measured coefficients, typically by a third."}, "notes": ["BoltzTraP2 interpolated the bands from 364 k-points that symmetry leaves distinct, and misses further points near the edges by about 1 meV.", "Each mass is that of one parabolic band with as many holes and the same conductivity or Seebeck coefficient.", "The values without an axis are for grains of all orientations side by side. In so low a symmetry the axes are the conductivity's principal ones, which are found anew at each doping and temperature.", "While one sign of carrier conducts, the coefficient depends on how the relaxation time changes with energy, and not on its length. The second set of values has scattering in proportion to the density of states, which in doped crystals missed measurements by more, nearly always falling short, and sometimes had the wrong sign.", "Doping only moves the Fermi level in the static crystal's bands, which is crude at 10²¹ per cm³. Phonon drag and polarons are left out, and whether the crystal can be so doped or so heated isn't calculated.", "The remaining notes are on the crystal's structure and ground state.", "The gap in r²SCAN+rVV10 is typically 20 to 30% too narrow, by our tests.", "With spin–orbit coupling a gap in r²SCAN+rVV10 is usually too narrow, so it needn't be nearer the real one than the gap without."], "structure": {"cell": {"a": 5.818, "b": 5.825, "c": 6.868, "alpha": 113.88, "beta": 113.8, "gamma": 91.31}, "sites": [["Zn", "1a", 0, 0, 0], ["In", "1a", 0.4862, 0.5177, 0.0031], ["Ga", "1a", 0.2585, 0.7765, 0.5142], ["Te", "1a", 0.8811, 0.3746, 0.2923], ["Se", "1a", 0.0983, 0.1192, 0.7326], ["Se", "1a", 0.3786, 0.9176, 0.2747], ["Se", "1a", 0.6223, 0.636, 0.7316]], "relaxed_in": "r²SCAN+rVV10", "starting_structure": "a calculated one from the Open Quantum Materials Database"}, "values": {"net_doping_per_cm3": [1e+18, 1e+19, 1e+20, 1e+21], "seebeck_coefficient_microvolt_per_K": {"300 K": [429, 243, 109, 52], "600 K": [571, 376, 205, 94], "900 K": [658, 461, 274, 126]}, "seebeck_coefficient_with_scattering_by_density_of_states_microvolt_per_K": {"300 K": [336, 153, 33, 11], "600 K": [458, 263, 97, 21], "900 K": [537, 341, 158, 38]}, "seebeck_coefficient_by_axis_microvolt_per_K": {"best conducting": {"300 K": [428, 241, 103, 46], "600 K": [560, 365, 193, 85], "900 K": [643, 446, 260, 116]}, "second": {"300 K": [433, 249, 124, 57], "600 K": [592, 397, 226, 102], "900 K": [678, 481, 293, 134]}, "third": {"300 K": [431, 248, 125, 65], "600 K": [601, 407, 239, 113], "900 K": [696, 498, 311, 147]}}, "conductivity_over_relaxation_time_1e18_per_ohm_m_s": {"300 K": [0.058, 0.55, 4.2, 27], "600 K": [0.041, 0.4, 3.6, 25], "900 K": [0.032, 0.32, 3.0, 23]}, "conductivity_over_relaxation_time_by_axis_1e18_per_ohm_m_s": {"best conducting": {"300 K": [0.13, 1.2, 8.9, 48], "600 K": [0.085, 0.83, 7.2, 45], "900 K": [0.062, 0.62, 5.7, 40]}, "second": {"300 K": [0.031, 0.3, 2.4, 20], "600 K": [0.024, 0.24, 2.2, 19], "900 K": [0.021, 0.21, 2.0, 17]}, "third": {"300 K": [0.017, 0.16, 1.3, 13], "600 K": [0.013, 0.13, 1.3, 12], "900 K": [0.012, 0.12, 1.2, 11]}}, "fermi_level_below_the_valence_band_top_eV": {"300 K": [-0.06, 0.0, 0.1, 0.29], "600 K": [-0.2, -0.08, 0.06, 0.27], "900 K": [-0.38, -0.2, -0.01, 0.24]}, "conductivity_mass_in_electron_masses": {"300 K": [0.48, 0.51, 0.67, 1.0], "600 K": [0.69, 0.7, 0.79, 1.1], "900 K": [0.88, 0.89, 0.94, 1.2]}, "seebeck_mass_in_electron_masses": {"300 K": [0.61, 0.64, 0.86, 1.7], "600 K": [0.91, 0.93, 1.1, 1.7], "900 K": [1.2, 1.2, 1.3, 1.6]}, "highest_power_factor_over_relaxation_time_1e10_W_per_m_K2_s": {"300 K": 7.3, "600 K": 22, "900 K": 36}, "doping_at_that_power_factor_per_cm3": {"300 K": 9e+20, "600 K": 8e+20, "900 K": 8e+20}, "seebeck_coefficient_at_that_power_factor_microvolt_per_K": {"300 K": 54, "600 K": 102, "900 K": 139}, "with_a_coefficient_of_at_least_100_microvolt_per_K": {"highest_power_factor_over_relaxation_time_1e10_W_per_m_K2_s": {"300 K": 5.1}, "doping_at_that_power_factor_per_cm3": {"300 K": 1e+20}, "seebeck_coefficient_at_that_power_factor_microvolt_per_K": {"300 K": 100}}, "gap_of_these_bands_eV": 1.86}, "ground_state": {"method": "r²SCAN+rVV10", "program": "dft", "energy_above_hull_meV_per_atom": 19, "magnetic_order": "none"}, "notes_on_the_results": {"notes": ["The bands are r²SCAN's, corrected by a fit to HSE06's own levels at 44 k-points. Near the edges the fit misses a point that is left out of it by about 2 meV, on average.", "The bands have a gap of 1.86 eV, against a gap of 1.47 eV in r²SCAN with spin–orbit coupling.", "Within 0.3 eV of their top, the valence bands have maxima at Γ (one valley) and at Γ (one valley, 0.20 eV lower).", "The highest power factor is sought among the dopings of 10¹⁷ to 10²¹ per cm³ that give the coefficient the carriers' own sign, and leave the Fermi level within 0.5 eV of the gap. At 300 K its coefficient is under 100 μV/K in size, so the carriers' own conduction of heat would leave a poor thermoelectric."]}, "run_times": {"this_property": ["r²SCAN single point, 2 runs (7 atoms): 16 s (4×4×4 k-mesh) and 31 s (240 k-points) on 4 vCPUs.", "r²SCAN single point with band energies (7 atoms, 4×4×4 k-mesh, bands at 196 k-points): 13 s on 16 vCPUs (AMD EPYC).", "r²SCAN single point with band energies (7 atoms, 4×4×4 k-mesh, bands at 7 k-points): 9 s on 4 vCPUs (Intel Xeon).", "r²SCAN+SOC single point with band energies, 5 runs (7 atoms, 4×4×4 k-mesh): from 21 s (bands at 107 k-points) to 62 s (bands at 95 k-points) on 16 vCPUs, summing to 2.5 min.", "Gaussian-process model of a hybrid's correction to the bands, 3 runs: 2 s each on 4 vCPUs (Intel Xeon), summing to 6 s.", "HSE06+SOC single point with band energies, 2 runs (7 atoms, 3×3×3 k-mesh, light settings): 1.7 min (bands at 12 k-points) and 2.3 min (bands at 18 k-points) on 16 vCPUs (AMD EPYC).", "BoltzTraP2, band interpolation and Boltzmann transport (7 atoms, 10 bands, 364 irreducible k-points): 9 s on 4 vCPUs (Intel Xeon).", "BoltzTraP2, band interpolation and search for valleys (7 atoms, 10 bands, 364 irreducible k-points): 6 s on 4 vCPUs (Intel Xeon).", "Together these used 1.9 vCPU-hours."]}}